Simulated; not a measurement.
{"formula": "CsLiAc2S4", "space_group": "Cmcm", "property": "band gap", "method": {"name": "HSE06, without phonons or spin–orbit coupling, but for the values that name the coupling", "program": "dft", "known_error": "In our tests on 150 semiconductors to which it gave 1 to 4 eV, HSE06 missed the measured gap by 0.3 eV on average, and was up to about 1 eV too narrow in ionic ones."}, "notes": ["HSE06's band edges were sought on its k-mesh, at points where the ground state's bands lie at or near their edges, and where its own levels pointed to a narrower gap. So a place that symmetry doesn't fix is usually taken from those bands, and is only rough.", "The change that spin–orbit coupling makes to the gap is from HSE06 made self-consistent with it.", "Coordinates of k are in the reciprocal axes of the conventional cell."], "values": {"band_gap_eV": 3.06, "gap_type": "indirect", "valence_top_at": "near k = (0, 1, 0.39)", "conduction_bottom_at": "zone-boundary point k = (0, 1, 0)", "least_direct_gap_eV": 3.1, "least_direct_gap_at": "near k = (0, 1, 0.22)", "band_gap_with_spin_orbit_eV": 3.06, "least_direct_gap_with_spin_orbit_eV": 3.1}, "structure": {"cell": {"a": 4.385, "b": 14.768, "c": 14.851}, "sites": [["Cs", "4c", 0, 0.1045, 0.25], ["Li", "4c", 0, 0.8295, 0.25], ["Ac", "8f", 0, 0.3664, 0.0588], ["S", "4a", 0, 0, 0], ["S", "4c", 0, 0.4136, 0.25], ["S", "8f", 0, 0.2577, 0.6098]], "relaxed_in": "r²SCAN+rVV10", "starting_structure": "a calculated one from the Alexandria database"}, "ground_state": {"method": "r²SCAN+rVV10", "program": "dft", "energy_above_hull_meV_per_atom": 9, "band_gap_eV": 2.5, "band_gap_with_spin_orbit_eV": 2.5, "magnetic_order": "none"}, "notes_on_the_results": {"notes": ["At their nearest, the two edges' k-points lie 0.16 Å⁻¹ apart."]}, "run_times": {"this_property": ["HSE06 single point with band energies, 2 runs (16 atoms): 27 s (12 k-points, bands at 2 k-points) and 28 s (24 k-points, bands at 5 k-points) on 32 vCPUs (Intel Xeon).", "HSE06+SOC single point with band energies (16 atoms, 12 k-points, bands at 2 k-points): 25 min on 32 vCPUs (Intel Xeon).", "Together these used 14 vCPU-hours."]}}